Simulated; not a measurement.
{"formula": "BaCa2ZnSe4", "space_group": "Cmcm", "property": "orbital make-up of the electronic states", "method": {"name": "r²SCAN+rVV10, with Löwdin's projections of the states", "program": "our DFT code", "known_error": "In our tests on 61 crystals, our DFT code and VASP agreed within 0.05 eV on a centre and 1 point on a share nine times in ten, but another choice of orbitals often changes a share by 10 to 60% of itself, and typically moves a centre by 0.1 eV, or by 0.3 for an early metal's d and 0.7 for a metal's p."}, "notes": ["Our DFT code projects the states on free atoms' orbitals, made orthogonal by Löwdin's method, and our own script averages over energy, so counts and shares are approximate.", "A shell's centre is the mean energy of the middle 80% of its filled states, over all its element's atoms, and its marks are the means around their 10% and 90% points. Its count includes its share of the bonds, so a formally empty shell has one too.", "In our tests against measurement (in arXiv:1505.05245 and arXiv:2007.11150), r²SCAN put the d states of Zn and Cd 1.6 to 3.2 eV too high.", "Energies are from the valence-band top, and states are counted down to −17 eV. A shell may have gaps between its marks, so its centre is a mean and needn't be a level. Weight in a distant band can pull a mark far out, and the centre too.", "The shares of the highest filled and the lowest empty state are means over any states that are degenerate with them. Those within 0.3 eV can differ, since a flatter band nearby can outweigh that state.", "The rest of the states lies in shells that aren't named, such as most elements' outer s, or in no orbital, as between the atoms. Most metals' empty p shells aren't projected on, so their neighbours' counts and shares take in part of that weight.", "The empty d shells of Ba and Ca are projected on for the shares, and not for the counts.", "The d shells of Ba and Ca are wide enough to take in part of the neighbours' states, so their weight in the filled states can be too high.", "These states are calculated without spin–orbit coupling, which would split Ba 5p and Se 4p.", "The remaining notes are on the crystal's structure and ground state.", "The gap in r²SCAN+rVV10 is typically 20 to 30% too narrow, by our tests."], "values": {"filled_shells": {"Ba 5p": {"electrons_per_atom": 6.0, "centre_eV": -12.56, "lower_mark_eV": -13.3, "upper_mark_eV": -11.7}, "Zn 3d": {"electrons_per_atom": 10.0, "centre_eV": -6.62, "lower_mark_eV": -6.7, "upper_mark_eV": -6.4}, "Se 4p": {"electrons_per_atom": 5.4, "centre_eV": -1.66, "lower_mark_eV": -3.5, "upper_mark_eV": -0.6}}, "shares_within_0.3_eV_of_the_valence_band_top_percent": {"Se 4p": 92, "Ca 3d": 3, "Ba 5d": 1, "Zn 3d": 1, "the rest": 2}, "shares_within_0.3_eV_of_the_conduction_band_bottom_percent": {"Ba 5d": 48, "Ca 3d": 20, "Se 4p": 5, "the rest": 26}, "shares_of_the_highest_filled_state_percent": {"Se 4p": 95, "Ca 3d": 2, "Zn 3d": 1, "the rest": 1}, "shares_of_the_lowest_empty_state_percent": {"Ba 5d": 49, "Ca 3d": 22, "Se 4p": 3, "the rest": 26}}, "structure": {"cell": {"a": 4.196, "b": 14.193, "c": 14.485}, "sites": [["Ba", "4c", 0, 0.1139, 0.25], ["Ca", "8f", 0, 0.3706, 0.0529], ["Zn", "4c", 0, 0.8395, 0.25], ["Se", "4a", 0, 0, 0], ["Se", "4c", 0, 0.4365, 0.25], ["Se", "8f", 0, 0.265, 0.6184]], "relaxed_in": "r²SCAN+rVV10", "starting_structure": "a calculated one from the Alexandria database"}, "ground_state": {"method": "r²SCAN+rVV10", "program": "our DFT code", "energy_above_hull_meV_per_atom": 35, "magnetic_order": "none"}, "notes_on_the_results": {"notes": ["The highest energy at which Ba 5p holds most of the states is −12.02 eV, and the next band begins 0.10 eV above that."]}, "run_times": {"this_property": ["Our DFT code, r²SCAN+rVV10 single point with density of states, 2 runs (16 atoms, 108 k-points, 784-point k-mesh for the density of states): 59 to 65 s each on 16 vCPUs (AMD EPYC).", "Of these, the runs added for the analysis of the shells (methods run: r²SCAN+rVV10) used 16 vCPU-minutes.", "Of these, the runs added for the analysis of the band edges (methods run: r²SCAN+rVV10) used 17 vCPU-minutes.", "A calculation may also rest on runs that weren't added for it."]}}